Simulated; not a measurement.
{"formula": "NaLiSnBr4", "space_group": "Imma", "property": "Mössbauer parameters", "of": {"nucleus": "119Sn"}, "method": {"name": "r²SCAN+rVV10", "program": "dft", "known_error": "In our tests its isomer shifts missed 27 measured ones by 0.12 mm/s on average, and its splittings were typically a quarter off, and too large for tin(II)."}, "notes": ["The parameters are for atoms at rest. Velocities are for the γ ray of 23.87 keV. The splitting has the sign of eQVzz, for the excited level's tabulated quadrupole moment Q of −132 mb (Stone, IAEA, INDC(NDS)-0833, 2021).", "The isomer shift is against CaSnO₃ or SnO₂, from the density at the nucleus by a straight line that is fitted to the measured shifts of 27 sites. How well it ranks similar crystals hasn't been tested.", "Spin–orbit coupling is left out, which can move the gradients at and beside Sn. In our tests it moved some heavy elements' by next to nothing, and Bi's in Bi₂Se₃ by over half.", "The remaining notes are on the crystal's structure and ground state.", "The gap of a halide in r²SCAN+rVV10 is typically 25 to 35% too narrow, by our tests."], "values": {"sites": {"Sn": {"isomer_shift_mm_per_s": 4.27, "quadrupole_splitting_mm_per_s": 0.29, "Vzz_1e21_V_per_m2": -3.46, "asymmetry": 0.07, "Vzz_axis": "along c (towards a neighbouring Br)"}}}, "structure": {"cell": {"a": 8.241, "b": 8.453, "c": 11.825}, "sites": [["Na", "4c", 0.25, 0.25, 0.25], ["Li", "4e", 0, 0.25, 0.6406], ["Sn", "4a", 0, 0, 0], ["Br", "8h", 0, 0.0056, 0.2496], ["Br", "8i", 0.2428, 0.25, 0.4998]], "relaxed_in": "r²SCAN+rVV10", "starting_structure": "a calculated one from the Alexandria database"}, "ground_state": {"method": "r²SCAN+rVV10", "program": "dft", "energy_above_hull_meV_per_atom": 37, "magnetic_order": "none"}, "notes_on_the_results": {"notes": ["By Löwdin's projections, Sn's valence shell holds 1.96 s and 1.44 p electrons, of which the p orbital along the axis of Vzz holds 0.50 electrons, and the two across it 0.47 each on average. These counts move charge from anions to cations, so they compare only between sites with like neighbours, and to about 0.03 electron. In our tests an imbalance of under 0.2 electron followed the gradient poorly. In a few test crystals an s electron was worth about +3.6 mm/s of shift, and a p electron −0.4."]}, "run_times": {"this_property": ["r²SCAN+rVV10 single point with electric field gradients (14 atoms, 5×5×5 k-mesh): 9 s on 16 vCPUs (Intel Xeon).", "r²SCAN+rVV10 single point (14 atoms, 5×5×5 k-mesh): 18 s on 16 vCPUs (Intel Xeon).", "Together these used 7.2 vCPU-minutes."]}}